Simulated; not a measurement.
{"formula": "LiPbAcTe3", "space_group": "P2_1/m", "property": "electric field gradients and quadrupole couplings", "method": {"name": "r²SCAN+rVV10", "program": "dft", "known_error": "In our tests on 74 crystals, 83 quadrupole couplings of various elements lay typically 10% from the measured ones, and within 25% four times in five, though small ones can be far off."}, "notes": ["The gradients are for atoms at rest. Vzz is the tensor's principal value of largest size. A coupling is the size of eQVzz/h, for the isotope's tabulated quadrupole moment Q (Stone, IAEA, INDC(NDS)-0833, 2021). A site's number counts its element's sites in the structure's order.", "Spin–orbit coupling is left out, which can move the gradients at and beside Pb and Te. In our tests it moved some heavy elements' by next to nothing, and Bi's in Bi₂Se₃ by over half.", "We haven't compared a gradient at Pb and Ac with measurement, so the known error doesn't cover it.", "The remaining notes are on the crystal's structure and ground state.", "Without spin–orbit coupling, the gap in r²SCAN+rVV10 of a compound of Pb, Bi or Po can be far wider than the real one, as it is in PbTe and Bi₂Te₃.", "With spin–orbit coupling a gap in r²SCAN+rVV10 is usually too narrow, so it needn't be nearer the real one than the gap without."], "caution": "Some of these results are doubtful; see the notes after them.", "structure": {"cell": {"a": 9.407, "b": 4.503, "c": 9.872, "beta": 103.17}, "sites": [["Li", "2e", 0.0905, 0.25, 0.092], ["Pb", "2e", 0.6631, 0.25, 0.6559], ["Ac", "2e", 0.1803, 0.25, 0.7341], ["Te", "2e", 0.0952, 0.25, 0.3753], ["Te", "2e", 0.5769, 0.25, 0.3273], ["Te", "2e", 0.7875, 0.25, 0.0028]], "relaxed_in": "r²SCAN+rVV10", "starting_structure": "a calculated one from the Alexandria database"}, "values": {"sites": {"Li": {"Vzz_1e21_V_per_m2": 0.029, "asymmetry": 0.65, "Vzz_axis": "at 23° to its shortest bond (to Te)", "isotope": "7Li", "quadrupole_coupling_size_MHz": 0.028, "highest_NQR_line_MHz": 0.015}, "Pb": {"Vzz_1e21_V_per_m2": -10.3, "asymmetry": 0.3}, "Ac": {"Vzz_1e21_V_per_m2": 10.4, "asymmetry": 0.8}, "Te1": {"Vzz_1e21_V_per_m2": -10.1, "asymmetry": 0.47}, "Te2": {"Vzz_1e21_V_per_m2": 3.76, "asymmetry": 0.8}, "Te3": {"Vzz_1e21_V_per_m2": 7.7, "asymmetry": 0.89}}}, "ground_state": {"method": "r²SCAN+rVV10", "program": "dft", "energy_above_hull_meV_per_atom": 48, "magnetic_order": "none"}, "notes_on_the_results": {"notes": ["Where the asymmetry is near 1, Vzz's sign and axis say little."]}, "run_times": {"this_property": ["r²SCAN+rVV10 single point with electric field gradients (12 atoms, 100 k-points): 23 s on 16 vCPUs (Intel Xeon)."]}}